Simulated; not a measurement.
{"formula": "MnO", "space_group": "P6_3mc", "property": "refractive index and optical absorption", "method": {"name": "r²SCAN+U by independent particles, moved to HSE06's gap, without excitons, local fields, phonons or spin–orbit coupling", "program": "dft", "known_error": "We have no test on magnets, and in our tests on 54 other crystals with direct gaps over 1.2 eV, it missed the refractive index measured below the gap by 3% on average."}, "notes": ["In a magnet one shift for all transitions is crude, and those within an ion's own shell, which colour many such crystals, are missing. Its magnetic order, with its orbitals, has less symmetry than the given structure, and so adds to any difference between polarisations. Domains, or warmth, would average that part out.", "The onsets share the error of HSE06's gap. In our tests on eight chalcogenides of divalent manganese, HSE06 missed the measured gap by 0.3 eV on average, and was about 1 eV too narrow in the one oxide.", "The remaining notes are on the crystal's structure and ground state.", "In our tests on oxides of divalent Mn or Ni, the gap in r²SCAN with a U was mostly too narrow, by up to 1.8 eV.", "r²SCAN+U can choose the wrong magnetic order, or give one to a crystal that really has none."], "caution": "Some of these results are doubtful; see the notes after them.", "structure": {"cell": {"a": 3.363, "c": 5.431}, "sites": [["Mn", "2b", "1/3", "2/3", 0], ["O", "2b", "1/3", "2/3", 0.3781]], "relaxed_in": "r²SCAN+U (U = 1.7 eV on Mn)", "starting_structure": "a measured one from the Crystallography Open Database"}, "values": {"refractive_index_at_long_wavelengths": 2.0, "electronic_permittivity": 3.99, "refractive_index_at_589_nm": 2.12, "refractive_index_at_589_nm_by_polarisation": {"across c": 2.13, "along c": 2.11}, "birefringence_at_long_wavelengths": 0.004, "birefringence_at_589_nm": 0.068, "abbe_number": null, "onset_of_direct_absorption_at_1_per_μm_eV": 2.09, "onset_above_band_gap_eV": 0.13, "onset_of_direct_absorption_at_10_per_μm_eV": 4.99, "direct_absorption_at_589_nm_per_μm": 1.0, "efficiency_of_an_ideal_solar_cell_0.5_μm_thick_by_direct_absorption_percent": 17.9}, "measured": ["Measured on MnO (rocksalt, Fm-3m): electronic permittivity 4.85 (single crystal, infrared reflectivity up to 8000 cm-1).", "Measured on MnO (Fm-3m): electronic permittivity 4.87 (295 K, infrared reflectivity).", "Measured on MnO (Fm-3m): electronic permittivity 4.95 (experimental column of Table I).", "Measured on MnO (manganosite, Fm-3m): refractive index 2.16 (red light).", "Measured on MnO (manganosite, Fm-3m): refractive index 2.16 (at 589 nm).", "Measured on MnO (Fm-3m): refractive index 2.17 (at 589 nm).", "Measured on MnO (Fm-3m): refractive index 2.16 (at 589 nm, 298 K).", "Measured on MnO (Fm-3m): refractive index 2.18 (at 589 nm)."], "ground_state": {"method": "r²SCAN+U", "program": "dft", "energy_above_hull_meV_per_atom": 0, "magnetic_order": "antiferromagnetic"}, "notes_on_the_results": {"notes": ["Every transition is moved up by 0.88 eV, which makes the least direct gap 2.00 eV, as in HSE06. The band gap in HSE06 is 1.96 eV, and without phonons nothing is absorbed between the two.", "The transition across r²SCAN+U's least direct gap is weak: its Kane energy 2|p|²/m is 0.41 eV, as a mean over polarisations (0.62 across c and 0.00 along c). No transition at that point up to 3.0 eV higher has a mean Kane energy of 1 eV.", "Some polarisation reaches 1 per μm at 2.01 eV, and at 2.50 eV all of them do, a spread of 0.49 eV. By axis, it is first reached at 2.04 eV across c and 2.40 eV along c.", "Up to 9 eV, the mean ε₂, smoothed, has peaks of 5.0 at 6.0 eV and 4.2 at 6.9 eV.", "Light of 589 nm lies above the direct gap, so the index there is the real part of a complex one, which we haven't tested and which can change fast with the wavelength. The mean index rises by 0.0755 from 656 to 486 nm, for an Abbe number of 14.9, which doesn't count, since the crystal absorbs at or near those wavelengths.", "Sunlight (AM1.5G) offers 15.5 mA/cm² above the band gap of 1.96 eV, of which a film 500 nm thick on a mirror, with no reflection at its front, absorbs 11.8. With only the radiative loss of a perfect absorber with that gap, a film's efficiency would be 17.9%.", "The order of its spins splits polarisations that the given structure makes alike, so the spread of the onsets is unsure, and the birefringence may owe something to that order.", "The remaining notes are on the crystal's structure and ground state.", "The lowest calculated mixture of competing phases rests on the fitted energy of Mn, with which that metal's compounds are usually off by 0.1 eV for each of its atoms, and seldom by over 0.3. Alloys and other metal-rich compounds of Mn are left out in r²SCAN+U, and one of them might lower the mixture.", "In its magnetic order, a distortion strains the crystal by up to 1.5% and shifts atoms by up to 0.06 Å, which is averaged out in the structure that is given."]}, "run_times": {"this_property": ["HSE06 single point with band energies (8 atoms, 72 k-points, bands at 4 k-points, spin-polarised): 28 s on 16 vCPUs (AMD EPYC).", "r²SCAN+U single point with independent-particle optics, 2 runs (8 atoms, 504 k-points, spin-polarised): 85 s (1 k-point for the optics, 31 empty bands) and 11 min (44 empty bands) on 4 vCPUs (AMD EPYC).", "Together these used 59 vCPU-minutes."]}}